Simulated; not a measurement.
{"formula": "Eu3PbN", "space_group": "Pm-3m", "property": "Bader charges", "method": {"name": "r²SCAN+rVV10, with Bader's analysis of the density", "program": "our DFT code", "known_error": "In our tests on over 100 crystals, our DFT code's and VASP's mean charges of an element differed by 0.01 e in the median, and by about 0.3 e at most, in perchlorates, where our DFT code's match a calculation with all the electrons."}, "notes": ["A Bader charge is not an oxidation state: in a salt it's usually smaller, and in an alloy it also counts how the atoms share the space.", "Our own script averages the atoms' charges, and gives any maximum of the density on a bond between two like atoms of a non-metal or metalloid to those atoms.", "Electrons between the atoms, as in an electride, count as an atom's unless the density has a maximum there.", "The values leave out spin–orbit coupling.", "The remaining notes are on the crystal's structure and ground state.", "r²SCAN puts Eu's filled 4f levels too high, which narrows the gap of a compound of divalent Eu or closes it, and its volume can be 5% too small. It also binds trivalent Eu too weakly, by about 0.6 eV for each Eu atom beyond its usual error, in our test against measurement."], "caution": "The crystal's structure or ground state is in some doubt; see the notes after the results.", "structure": {"cell": {"a": 5.015}, "sites": [["Eu", "3c", 0, 0.5, 0.5], ["Pb", "1a", 0, 0, 0], ["N", "1b", 0.5, 0.5, 0.5]], "relaxed_in": "r²SCAN+rVV10", "starting_structure": "a calculated one, made by putting other elements into a structure from the Materials Project or the Crystallography Open Database and relaxing it with the learned potential PET-OMat"}, "values": {"mean_charges_e": {"Eu": 1.3, "Pb": -2.07, "N": -1.83}, "mean_basin_volumes_Å3": {"Eu": 20.9, "Pb": 47.4, "N": 15.9}}, "ground_state": {"method": "r²SCAN+rVV10", "program": "our DFT code", "energy_above_hull_meV_per_atom": 0, "magnetic_order": "ferromagnetic"}, "notes_on_the_results": {"notes": ["The remaining notes are on the crystal's structure and ground state.", "Spin–orbit coupling takes the ground state's density of states at the Fermi level from 1.89 to 2.52 per eV per atom. So large a change may come from a sharp peak, and is then unreliable.", "r²SCAN+rVV10 can choose the wrong magnetic order in a metal."]}, "run_times": {"this_property": ["Our DFT code, r²SCAN+rVV10 single point with Bader charges (5 atoms, 1,024 k-points, spin-polarised): 85 s on 4 vCPUs (Intel Xeon)."]}}